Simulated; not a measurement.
{"material": "InSb/MgSe₀.₀₆₂₅Te₀.₉₃₇₅ on InSb(110)", "family": "junctions between semiconductors of different families", "design": {"substrate": "InSb", "face": "110", "first": "InSb", "second": "MgSe0.0625Te0.9375"}, "junction": "InSb/MgSe₀.₀₆₂₅Te₀.₉₃₇₅ on InSb(110)", "substrate": "InSb", "face": "110", "method": "VASP. Each layer is strained to the substrate's lattice and relaxed in r²SCAN+rVV10. Its band edges are HSE06's, plus the shift that spin–orbit coupling gives the valence edge in r²SCAN. A superlattice of the two, relaxed in r²SCAN, lines them up. An alloy's conduction edge is the centre of its lowest unfolded valley. Its valence edge comes from the centre of its cell's three top levels, split again by the standard three-band formula, with its parents' calculated splitting under this strain and the cell's own strength of spin–orbit coupling.", "check_against_measurements": {"summary": "Against 14 measured junctions between families, the barrier for holes missed by 0.38 eV on average and by up to 0.75. Ten have germanium or its tin alloy as one side, six of them from one laboratory, and all ten steps came out too large in size. Only two join a III–V to a II–VI, and both came out about 0.2 eV too small. The other two, with silicon and copper chloride, came out 0.6 eV too small, and silicon-rich layers were left out of these rules after that was seen. Ten were measured on (001), where the offset depends on the interface's make-up, and all were calculated on (110). Barriers for electrons missed by 0.34 on average, their changes were no better than predicting none, and the gaps weren't scored.", "properties": {"barrier for holes": {"bar": "missed, with values 0.38 eV off on average against a bar of 0.34, though its error in a change is 0.17 where predicting no change has 0.49", "least_change_taken_as_resolved": "0.65 eV"}}, "failed": {"barrier for electrons": "an error in a change of 0.34 eV, against a bar of 0.17 and 0.33 for predicting no change"}}, "limits": "The atoms are at rest and the interfaces abrupt. Each layer is taken as coherent and uniform, whether or not it could be grown so. This method's gaps are mostly too small, by up to about 0.3 eV in cubic III–V compounds, 0.5 in cubic II–VI ones and 0.9 in ZnO, so it can close a narrow gap that is really open. Real interfaces between families mix and dope each other, which is left out. Against the centre of the top levels in cells of 256 atoms, in r²SCAN without spin–orbit coupling, an alloy's valence edge was mostly within 0.04 eV, but up to 0.12 too low in alloys of very unlike anions, whose highest, partly localised level lay up to 0.18 above it. The small cell also mixes the valleys, so the conduction edge can lie 0.3 eV above the cell's lowest level, and is then uncertain by about 0.1.", "definition": "A barrier is the step in energy that a carrier meets in passing from the first layer into the second, as the mean of the superlattice's two interfaces. For electrons it is the second layer's conduction edge less the first's, and for holes the first layer's valence edge less the second's.", "barriers_eV": {"HSE06": {"electrons": 1.174, "holes": 1.475}, "HSE06 with spin–orbit coupling": {"electrons": 1.174, "holes": 1.501}}, "alignment_as_calculated": "of type I, with both carriers in the first layer", "first_layer": {"material": "InSb", "cell": "four atoms", "unstrained_a_by_Vegards_law_A": 6.527, "mean_strain_in_plane_percent": 0.0, "strain_along_growth_axis_percent": 0.0, "mean_tensile_stress_in_plane_GPa": 0.0, "mean_bond_lengths_A": {"In–Sb": 2.826}, "band_gap_eV": {"HSE06": 0.308, "HSE06 with spin–orbit coupling": 0.077}, "HSE06_valleys_above_conduction_edge_eV": {"Γ": [-0.0], "L": [0.74, 0.74, 0.74, 0.74], "Δ": [1.42, 1.42, 1.42], "X": [1.55, 1.55, 1.55]}, "r2SCAN_splitting_of_top_two_valence_bands_eV": 0.0, "structure_before_relaxing": {"cell_A": [[4.615, 0.0, 0.0], [0.0, 6.527, 0.0], [0.0, 0.0, 4.615]], "symbols": ["In", "Sb", "In", "Sb"], "positions_A": [[0.0, 0.0, 1.154], [0.0, 1.632, 3.461], [2.308, 3.264, 3.461], [2.308, 4.895, 1.154]]}, "structure_after_relaxing": {"cell_A": [[4.615, 0.0, 0.0], [0.0, 6.527, 0.0], [0.0, 0.0, 4.615]], "symbols": ["In", "Sb", "In", "Sb"], "positions_A": [[0.0, 0.0, 1.154], [0.0, 1.632, 3.461], [2.308, 3.264, 3.461], [2.308, 4.895, 1.154]]}}, "second_layer": {"material": "MgSe0.0625Te0.9375", "cell": "one special quasirandom structure of 32 atoms", "unstrained_a_by_Vegards_law_A": 6.42, "mean_strain_in_plane_percent": 1.67, "strain_along_growth_axis_percent": -1.47, "mean_tensile_stress_in_plane_GPa": 1.1, "mean_bond_lengths_A": {"Mg–Se": 2.639, "Mg–Te": 2.809}, "band_gap_eV": {"HSE06": 2.957, "HSE06 with spin–orbit coupling": 2.753}, "HSE06_valleys_above_conduction_edge_eV": {"Γ": [0.0], "X": [0.47, 0.47, 0.48], "Δ": [0.62, 0.62, 0.61], "L": [0.86, 0.86, 1.01, 1.01]}, "splitting_of_top_two_valence_bands_from_its_parents_under_this_strain_eV": 0.116, "small_cells_own_highest_level_above_the_valence_edge_eV": 0.005, "structure_before_relaxing": {"cell_A": [[9.231, 0.0, 0.0], [0.0, 13.054, 0.0], [0.0, 0.0, 8.99]], "symbols": ["Mg", "Se", "Mg", "Te", "Mg", "Te", "Mg", "Te", "Mg", "Te", "Mg", "Te", "Mg", "Te", "Mg", "Te", "Mg", "Te", "Mg", "Te", "Mg", "Te", "Mg", "Te", "Mg", "Te", "Mg", "Te", "Mg", "Te", "Mg", "Te"], "positions_A": [[0.0, 0.0, 1.124], [0.0, 1.632, 3.371], [2.308, 3.264, 3.371], [2.308, 4.895, 1.124], [0.0, 0.0, 5.619], [0.0, 1.632, 7.866], [2.308, 3.264, 7.866], [2.308, 4.895, 5.619], [0.0, 6.527, 1.124], [0.0, 8.159, 3.371], [2.308, 9.79, 3.371], [2.308, 11.422, 1.124], [0.0, 6.527, 5.619], [0.0, 8.159, 7.866], [2.308, 9.79, 7.866], [2.308, 11.422, 5.619], [4.615, 0.0, 1.124], [4.615, 1.632, 3.371], [6.923, 3.264, 3.371], [6.923, 4.895, 1.124], [4.615, 0.0, 5.619], [4.615, 1.632, 7.866], [6.923, 3.264, 7.866], [6.923, 4.895, 5.619], [4.615, 6.527, 1.124], [4.615, 8.159, 3.371], [6.923, 9.79, 3.371], [6.923, 11.422, 1.124], [4.615, 6.527, 5.619], [4.615, 8.159, 7.866], [6.923, 9.79, 7.866], [6.923, 11.422, 5.619]]}, "structure_after_relaxing": {"cell_A": [[9.231, 0.0, 0.0], [0.0, 13.054, 0.0], [0.0, 0.0, 8.946]], "symbols": ["Mg", "Se", "Mg", "Te", "Mg", "Te", "Mg", "Te", "Mg", "Te", "Mg", "Te", "Mg", "Te", "Mg", "Te", "Mg", "Te", "Mg", "Te", "Mg", "Te", "Mg", "Te", "Mg", "Te", "Mg", "Te", "Mg", "Te", "Mg", "Te"], "positions_A": [[0.0, 0.096, 1.234], [0.001, 1.646, 3.354], [2.191, 3.14, 3.349], [2.287, 4.874, 1.144], [0.0, 0.095, 5.474], [0.0, 1.643, 7.826], [2.306, 3.249, 7.821], [2.289, 4.876, 5.555], [-0.001, 6.511, 1.113], [-0.0, 8.181, 3.351], [2.308, 9.782, 3.366], [2.28, 11.478, 1.142], [-0.0, 6.511, 5.584], [-0.0, 8.18, 7.825], [2.303, 9.794, 7.844], [2.28, 11.474, 5.59], [4.616, -0.014, 1.127], [4.616, 1.665, 3.355], [7.04, 3.14, 3.349], [6.943, 4.873, 1.144], [4.615, -0.015, 5.583], [4.615, 1.65, 7.827], [6.925, 3.249, 7.821], [6.942, 4.876, 5.555], [4.615, 6.465, 1.129], [4.615, 8.173, 3.347], [6.922, 9.782, 3.365], [6.951, 11.477, 1.14], [4.615, 6.475, 5.566], [4.615, 8.16, 7.826], [6.927, 9.793, 7.842], [6.951, 11.475, 5.589]]}}, "superlattice_before_relaxing": {"cell_A": [[9.231, 0.0, 0.0], [0.0, 13.054, 0.0], [0.0, 0.0, 36.353]], "symbols": ["In", "Sb", "In", "Sb", "In", "Sb", "In", "Sb", "In", "Sb", "In", "Sb", "In", "Sb", "In", "Sb", "In", "Sb", "In", "Sb", "In", "Sb", "In", "Sb", "In", "Sb", "In", "Sb", "In", "Sb", "In", "Sb", "In", "Sb", "In", "Sb", "In", "Sb", "In", "Sb", "In", "Sb", "In", "Sb", "In", "Sb", "In", "Sb", "In", "Sb", "In", "Sb", "In", "Sb", "In", "Sb", "In", "Sb", "In", "Sb", "In", "Sb", "In", "Sb", "Mg", "Se", "Mg", "Te", "Mg", "Te", "Mg", "Te", "Mg", "Te", "Mg", "Te", "Mg", "Te", "Mg", "Te", "Mg", "Te", "Mg", "Te", "Mg", "Te", "Mg", "Te", "Mg", "Te", "Mg", "Te", "Mg", "Te", "Mg", "Te", "Mg", "Se", "Mg", "Te", "Mg", "Te", "Mg", "Te", "Mg", "Te", "Mg", "Te", "Mg", "Te", "Mg", "Te", "Mg", "Te", "Mg", "Te", "Mg", "Te", "Mg", "Te", "Mg", "Te", "Mg", "Te", "Mg", "Te", "Mg", "Te"], "positions_A": [[0.0, 0.0, 1.154], [0.0, 1.632, 3.461], [2.308, 3.264, 3.461], [2.308, 4.895, 1.154], [0.0, 0.0, 5.769], [0.0, 1.632, 8.077], [2.308, 3.264, 8.077], [2.308, 4.895, 5.769], [0.0, 0.0, 10.384], [0.0, 1.632, 12.692], [2.308, 3.264, 12.692], [2.308, 4.895, 10.384], [0.0, 0.0, 15.0], [0.0, 1.632, 17.307], [2.308, 3.264, 17.307], [2.308, 4.895, 15.0], [0.0, 6.527, 1.154], [0.0, 8.159, 3.461], [2.308, 9.79, 3.461], [2.308, 11.422, 1.154], [0.0, 6.527, 5.769], [0.0, 8.159, 8.077], [2.308, 9.79, 8.077], [2.308, 11.422, 5.769], [0.0, 6.527, 10.384], [0.0, 8.159, 12.692], [2.308, 9.79, 12.692], [2.308, 11.422, 10.384], [0.0, 6.527, 15.0], [0.0, 8.159, 17.307], [2.308, 9.79, 17.307], [2.308, 11.422, 15.0], [4.615, 0.0, 1.154], [4.615, 1.632, 3.461], [6.923, 3.264, 3.461], [6.923, 4.895, 1.154], [4.615, 0.0, 5.769], [4.615, 1.632, 8.077], [6.923, 3.264, 8.077], [6.923, 4.895, 5.769], [4.615, 0.0, 10.384], [4.615, 1.632, 12.692], [6.923, 3.264, 12.692], [6.923, 4.895, 10.384], [4.615, 0.0, 15.0], [4.615, 1.632, 17.307], [6.923, 3.264, 17.307], [6.923, 4.895, 15.0], [4.615, 6.527, 1.154], [4.615, 8.159, 3.461], [6.923, 9.79, 3.461], [6.923, 11.422, 1.154], [4.615, 6.527, 5.769], [4.615, 8.159, 8.077], [6.923, 9.79, 8.077], [6.923, 11.422, 5.769], [4.615, 6.527, 10.384], [4.615, 8.159, 12.692], [6.923, 9.79, 12.692], [6.923, 11.422, 10.384], [4.615, 6.527, 15.0], [4.615, 8.159, 17.307], [6.923, 9.79, 17.307], [6.923, 11.422, 15.0], [0.0, 0.096, 19.695], [0.001, 1.646, 21.815], [2.191, 3.14, 21.81], [2.287, 4.874, 19.605], [0.0, 0.095, 23.935], [0.0, 1.643, 26.288], [2.306, 3.249, 26.282], [2.289, 4.876, 24.017], [9.23, 6.511, 19.574], [9.23, 8.181, 21.812], [2.308, 9.782, 21.827], [2.28, 11.478, 19.603], [9.231, 6.511, 24.045], [9.231, 8.18, 26.286], [2.303, 9.794, 26.306], [2.28, 11.474, 24.051], [4.616, 13.04, 19.588], [4.616, 1.665, 21.816], [7.04, 3.14, 21.811], [6.943, 4.873, 19.605], [4.615, 13.039, 24.044], [4.615, 1.65, 26.289], [6.925, 3.249, 26.282], [6.942, 4.876, 24.016], [4.615, 6.465, 19.59], [4.615, 8.173, 21.809], [6.922, 9.782, 21.826], [6.951, 11.477, 19.601], [4.615, 6.475, 24.027], [4.615, 8.16, 26.287], [6.927, 9.793, 26.303], [6.951, 11.475, 24.05], [0.0, 0.096, 28.642], [0.001, 1.646, 30.762], [2.191, 3.14, 30.757], [2.287, 4.874, 28.551], [0.0, 0.095, 32.881], [0.0, 1.643, 35.234], [2.306, 3.249, 35.229], [2.289, 4.876, 32.963], [9.23, 6.511, 28.52], [9.23, 8.181, 30.758], [2.308, 9.782, 30.773], [2.28, 11.478, 28.549], [9.231, 6.511, 32.992], [9.231, 8.18, 35.232], [2.303, 9.794, 35.252], [2.28, 11.474, 32.997], [4.616, 13.04, 28.534], [4.616, 1.665, 30.762], [7.04, 3.14, 30.757], [6.943, 4.873, 28.551], [4.615, 13.039, 32.99], [4.615, 1.65, 35.235], [6.925, 3.249, 35.229], [6.942, 4.876, 32.963], [4.615, 6.465, 28.536], [4.615, 8.173, 30.755], [6.922, 9.782, 30.772], [6.951, 11.477, 28.547], [4.615, 6.475, 32.973], [4.615, 8.16, 35.233], [6.927, 9.793, 35.25], [6.951, 11.475, 32.996]]}, "superlattice_after_relaxing": {"cell_A": [[9.231, 0.0, 0.0], [0.0, 13.054, 0.0], [0.0, 0.0, 36.353]], "symbols": ["In", "Sb", "In", "Sb", "In", "Sb", "In", "Sb", "In", "Sb", "In", "Sb", "In", "Sb", "In", "Sb", "In", "Sb", "In", "Sb", "In", "Sb", "In", "Sb", "In", "Sb", "In", "Sb", "In", "Sb", "In", "Sb", "In", "Sb", "In", "Sb", "In", "Sb", "In", "Sb", "In", "Sb", "In", "Sb", "In", "Sb", "In", "Sb", "In", "Sb", "In", "Sb", "In", "Sb", "In", "Sb", "In", "Sb", "In", "Sb", "In", "Sb", "In", "Sb", "Mg", "Se", "Mg", "Te", "Mg", "Te", "Mg", "Te", "Mg", "Te", "Mg", "Te", "Mg", "Te", "Mg", "Te", "Mg", "Te", "Mg", "Te", "Mg", "Te", "Mg", "Te", "Mg", "Te", "Mg", "Te", "Mg", "Te", "Mg", "Te", "Mg", "Se", "Mg", "Te", "Mg", "Te", "Mg", "Te", "Mg", "Te", "Mg", "Te", "Mg", "Te", "Mg", "Te", "Mg", "Te", "Mg", "Te", "Mg", "Te", "Mg", "Te", "Mg", "Te", "Mg", "Te", "Mg", "Te", "Mg", "Te"], "positions_A": [[-0.0, -0.037, 1.235], [-0.0, 1.729, 3.442], [2.307, 3.376, 3.44], [2.309, 4.907, 1.076], [0.0, 0.09, 5.755], [0.0, 1.71, 8.079], [2.307, 3.345, 8.083], [2.307, 4.976, 5.771], [0.0, 0.086, 10.4], [0.0, 1.708, 12.725], [2.307, 3.348, 12.712], [2.307, 4.973, 10.395], [-0.0, 0.099, 15.06], [-0.0, 1.632, 17.429], [2.303, 3.232, 17.196], [2.31, 5.004, 15.008], [-0.0, 6.502, 1.268], [-0.0, 8.262, 3.466], [2.307, 9.904, 3.443], [2.312, 11.42, 1.07], [0.0, 6.612, 5.764], [-0.0, 8.239, 8.078], [2.307, 9.874, 8.083], [2.307, 11.506, 5.772], [0.0, 6.607, 10.387], [0.0, 8.241, 12.695], [2.307, 9.875, 12.707], [2.307, 11.505, 10.395], [0.0, 6.642, 15.024], [0.0, 8.162, 17.393], [2.305, 9.768, 17.221], [2.312, 11.518, 15.012], [4.615, -0.029, 1.268], [4.615, 1.734, 3.465], [6.924, 3.376, 3.44], [6.921, 4.907, 1.076], [4.615, 0.086, 5.764], [4.615, 1.713, 8.078], [6.924, 3.345, 8.083], [6.924, 4.976, 5.771], [4.615, 0.083, 10.388], [4.615, 1.714, 12.698], [6.924, 3.348, 12.712], [6.924, 4.973, 10.395], [4.615, 0.111, 15.025], [4.615, 1.638, 17.385], [6.928, 3.232, 17.196], [6.921, 5.004, 15.008], [4.615, 6.512, 1.252], [4.615, 8.264, 3.46], [6.924, 9.904, 3.443], [6.919, 11.42, 1.07], [4.615, 6.612, 5.761], [4.615, 8.239, 8.078], [6.923, 9.874, 8.083], [6.924, 11.506, 5.772], [4.615, 6.607, 10.392], [4.615, 8.241, 12.703], [6.923, 9.875, 12.707], [6.924, 11.505, 10.395], [4.615, 6.653, 15.043], [4.615, 8.16, 17.427], [6.926, 9.768, 17.221], [6.919, 11.518, 15.012], [0.0, 0.047, 19.742], [0.0, 1.576, 21.873], [2.185, 3.053, 21.833], [2.29, 4.81, 19.637], [0.0, 0.015, 23.967], [-0.0, 1.585, 26.294], [2.303, 3.184, 26.281], [2.292, 4.814, 24.019], [9.23, 6.449, 19.598], [9.231, 8.107, 21.847], [2.307, 9.697, 21.828], [2.28, 11.422, 19.623], [9.231, 6.433, 24.072], [9.231, 8.121, 26.296], [2.298, 9.739, 26.282], [2.283, 11.413, 24.034], [4.615, 12.99, 19.603], [4.615, 1.598, 21.845], [7.045, 3.053, 21.833], [6.941, 4.81, 19.637], [4.615, 12.97, 24.061], [4.615, 1.591, 26.295], [6.927, 3.184, 26.281], [6.938, 4.814, 24.019], [4.615, 6.416, 19.625], [4.615, 8.107, 21.853], [6.923, 9.697, 21.828], [6.95, 11.422, 19.623], [4.615, 6.411, 24.062], [4.615, 8.116, 26.296], [6.933, 9.739, 26.282], [6.948, 11.413, 24.034], [-0.0, 0.02, 28.624], [-0.0, 1.58, 30.729], [2.185, 3.069, 30.727], [2.292, 4.819, 28.537], [-0.0, 0.011, 32.829], [-0.0, 1.588, 35.16], [2.304, 3.201, 35.219], [2.288, 4.795, 32.927], [9.23, 6.44, 28.524], [9.231, 8.113, 30.762], [2.307, 9.713, 30.732], [2.283, 11.418, 28.522], [9.231, 6.411, 32.981], [9.231, 8.119, 35.201], [2.304, 9.741, 35.189], [2.279, 11.414, 32.938], [4.615, 12.977, 28.533], [4.615, 1.604, 30.758], [7.046, 3.069, 30.727], [6.939, 4.819, 28.537], [4.615, 12.957, 32.971], [4.615, 1.593, 35.212], [6.927, 3.201, 35.219], [6.942, 4.795, 32.927], [4.615, 6.416, 28.534], [4.615, 8.111, 30.755], [6.923, 9.713, 30.732], [6.948, 11.418, 28.522], [4.615, 6.375, 32.95], [4.615, 8.112, 35.165], [6.926, 9.741, 35.189], [6.952, 11.414, 32.937]]}, "run_times": ["r²SCAN+rVV10 relaxation of a strained layer in VASP, 2 runs (4 to 32 atoms): 134 to 5,694 s each on 16 vCPUs (AMD EPYC).", "r²SCAN and HSE06 levels of a strained layer in VASP, 2 runs (4 to 32 atoms): 279 to 1,740 s each on 16 vCPUs (AMD EPYC).", "r²SCAN levels of a strained layer, without and with spin–orbit coupling, in VASP, 2 runs (4 to 32 atoms): 91 to 1,038 s each on 16 vCPUs (AMD EPYC).", "r²SCAN relaxation of the superlattice in VASP (128 atoms): 4,292 s on 60 vCPUs (AMD EPYC)."]}